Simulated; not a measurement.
{"formula": "Nb3Co8Al", "space_group": "P3m1", "property": "electric field gradients and quadrupole couplings", "method": {"name": "r²SCAN", "program": "dft", "known_error": "In our tests on 74 crystals, none a known magnet or with a U, 83 quadrupole couplings lay typically 10% from the measured ones, but small ones can be far off, and in four salts with nearly degenerate d orbitals Fe's Mössbauer splittings were mostly 1.6 to 3 times too large."}, "notes": ["The gradients are for atoms at rest. Vzz is the tensor's principal value of largest size. A coupling is the size of eQVzz/h, for the isotope's tabulated quadrupole moment Q (Stone, IAEA, INDC(NDS)-0833, 2021). A site's number counts its element's sites in the structure's order.", "The gradients are those of the magnetic state, whose order, uneven filling of the orbitals or slight distortion can give a site a gradient or an asymmetry that the structure's symmetry forbids. Where it makes a site's atoms differ, the largest is given. An NQR line leaves out the hyperfine field of that order, which would split it.", "The remaining notes are on the crystal's structure and ground state.", "r²SCAN puts the magnetic metals Cr, Fe and Co too low in energy beside many of their compounds, so one that has been made can seem unstable, most of all where that element is among its competing phases.", "r²SCAN can give a metal moments that are too large, or that the real one lacks, and can choose the wrong order."], "structure": {"cell": {"a": 4.763, "c": 7.803}, "sites": [["Nb", "1a", 0, 0, 0], ["Nb", "1a", 0, 0, 0.3756], ["Nb", "1b", "1/3", "2/3", 0.5012], ["Co", "1c", "2/3", "1/3", 0.4352], ["Co", "1c", "2/3", "1/3", 0.9352], ["Co", "3d", 0.4963, 0.5037, 0.184], ["Co", "3d", 0.8363, 0.1637, 0.6891], ["Al", "1b", "1/3", "2/3", 0.878]], "relaxed_in": "r²SCAN", "starting_structure": "a guess, made by putting other elements into another crystal's structure, and relaxing or resizing it with learned potentials"}, "values": {"sites": {"Nb1": {"Vzz_1e21_V_per_m2": -5.4, "asymmetry": 0.0, "isotope": "93Nb", "quadrupole_coupling_size_MHz": 41.8, "highest_NQR_line_MHz": 6.96}, "Nb2": {"Vzz_1e21_V_per_m2": -1.51, "asymmetry": 0.0, "isotope": "93Nb", "quadrupole_coupling_size_MHz": 11.7, "highest_NQR_line_MHz": 1.95}, "Nb3": {"Vzz_1e21_V_per_m2": 4.61, "asymmetry": 0.0, "isotope": "93Nb", "quadrupole_coupling_size_MHz": 35.7, "highest_NQR_line_MHz": 5.95}, "Co1": {"Vzz_1e21_V_per_m2": -2.61, "asymmetry": 0.0, "isotope": "59Co", "quadrupole_coupling_size_MHz": 26.5, "highest_NQR_line_MHz": 5.67}, "Co2": {"Vzz_1e21_V_per_m2": -4.55, "asymmetry": 0.0, "isotope": "59Co", "quadrupole_coupling_size_MHz": 46.2, "highest_NQR_line_MHz": 9.89}, "Co3": {"Vzz_1e21_V_per_m2": 2.19, "asymmetry": 0.77, "isotope": "59Co", "quadrupole_coupling_size_MHz": 22.2, "highest_NQR_line_MHz": 4.45}, "Co4": {"Vzz_1e21_V_per_m2": -4.14, "asymmetry": 0.54, "isotope": "59Co", "quadrupole_coupling_size_MHz": 42.1, "highest_NQR_line_MHz": 8.74}, "Al": {"Vzz_1e21_V_per_m2": 0.05, "asymmetry": 0.0, "Vzz_axis": "along c (towards a neighbouring Nb)", "isotope": "27Al", "quadrupole_coupling_size_MHz": 0.174, "highest_NQR_line_MHz": 0.052}}}, "ground_state": {"method": "r²SCAN", "program": "dft", "energy_above_hull_meV_per_atom": 81, "magnetic_order": "ferromagnetic"}, "notes_on_the_results": {"notes": ["By Löwdin's projections, Al's p orbital along the axis of Vzz holds 0.91 electrons, and the two across it 0.92 each on average. These counts move charge from anions to cations, so they compare only between sites with like neighbours, and to about 0.03 electron. In our tests an imbalance of under 0.2 electron followed the gradient poorly.", "At Nb1, Nb2, Nb3, Co1, Co2, Co3 and Co4, a coarser mesh of k-points may change the gradient by up to a quarter, or by 0.04 × 10²¹ V/m² where it is small."]}, "run_times": {"this_property": ["r²SCAN single point with electric field gradients, 2 runs (12 atoms, spin-polarised): 61 s (756 k-points) and 1.9 min (1,536 k-points) on 16 vCPUs (AMD EPYC).", "r²SCAN single point (12 atoms, 864 k-points, spin-polarised): 2.4 min on 16 vCPUs (Intel Xeon).", "Together these used 84 vCPU-minutes."]}}